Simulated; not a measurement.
{"title": "Later ligand exchange, on amorphous Ta₂O₅ with 4.7 OH per nm²: first HfCp(NMe₂)₃ binds at O–H and loses NMe₂ as HNMe₂; and in this step the grafted group loses NMe₂ as HNMe₂ to another O–H", "sort": "later ligand exchange", "process": "Steps of this sort occur in a precursor's half-cycle of atomic layer deposition. These molecules and this surface are one of many combinations that were calculated for comparison, and need not be a working process.", "equation": "O–H* + O–Hf(C₅H₅)(NMe₂)₂* → (O)₂Hf(C₅H₅)(NMe₂)* + HNMe₂", "notation": "A star marks what is bound to the surface. The atoms before a grafted atom count the surface's hydrogens that its ligands have taken, and it may be bonded to more. Cp is cyclopentadienyl and NMe₂ is dimethylamido.", "surface": "amorphous Ta₂O₅ with 4.7 OH per nm², carrying the product of O–H* + HfCp(NMe₂)₃ → O–Hf(C₅H₅)(NMe₂)₂* + HNMe₂. Its Hf atom is bonded to one O of the face's own", "molecules": ["HfCp(NMe₂)₃, (cyclopentadienyl)tris(dimethylamido)hafnium", "HNMe₂, dimethylamine"], "series": [{"series": "on several surfaces: first HfCp(NMe₂)₃ binds at X–H and loses NMe₂ as HNMe₂; and in this step the grafted group loses NMe₂ as HNMe₂ to another X–H", "what_changes": "the surface", "here": "amorphous Ta₂O₅ with 4.7 OH per nm²"}, {"series": "on amorphous Ta₂O₅ with 4.7 OH per nm²: first M(C₅H₅)(NMe₂)₃ binds at O–H and loses NMe₂ as HNMe₂; and in this step the grafted group loses NMe₂ as HNMe₂ to another O–H", "what_changes": "the central atom M", "here": "Hf"}, {"series": "on amorphous Ta₂O₅ with 4.7 OH per nm²: first a precursor of Hf binds at O–H and loses NMe₂ as HNMe₂; and in this step the grafted group loses NMe₂ as HNMe₂ to another O–H", "what_changes": "the rest of the precursor", "here": "HfCp(NMe₂)₃"}, {"series": "on amorphous Ta₂O₅ with 4.7 OH per nm²: HfCp(NMe₂)₃ loses one NMe₂ after another, the first as it arrives from the gas", "what_changes": "the number of ligands already lost", "here": 1}], "method": {"slab": "The slab was cut from a glass that the learned potential PET-MAD-S 1.6 quenched from the melt, and that r²SCAN+rVV10 relaxed to zero stress. Its lower part is held, and carries three split water molecules. That potential placed the water, and annealed the slab, and r²SCAN+rVV10 then chose among several forms. This is one patch of 1.3 nm² of one glass, whose sites differ from each other and from other patches'. For this record DFT relaxed all but the 49 held atoms of the slab's 130 (HfTa₂₄C₉H₂₈N₂O₆₆), in a periodic cell of 11.13 by 11.42 Å at 92° (1.27 nm²) that is 30 Å high. Any DFT that went into making the slab beforehand, as for its lattice constants, was done in our DFT code, another plane-wave PAW code.", "dft": "Plane-wave PAW DFT in VASP 6.6.1, with a cutoff of 500 eV, the Γ point alone, Gaussian smearing of 0.01 eV and a dipole correction. Each gas is one molecule in a box, at the same cutoff. The PAW datasets are VASP's C_GW_new, H_GW, Hf_sv_GW, N_GW_new, O_GW_new and Ta_sv_GW, whose projectors are applied in real space on slabs. Structures were converged on r²SCAN+rVV10's own forces, to 0.03 eV/Å unless a doubt says otherwise, by our optimiser, in which a learned potential only chooses the next point. Each energy is then a single point from a fresh start, with its total moment held at a whole number. Where a closed shell on a slab had orbitals that polarise easily, or a narrow gap, a start with opposed moments was tried too, and a triplet if that won, if the gap was narrow or, in r²SCAN+rVV10, if one atom had filled and empty levels close together. A molecule with a small gap was tried at other total moments. Other methods began from r²SCAN+rVV10's moments, and on a slab kept an open shell's total. The lowest state is given, and that search can miss a lower one. The values in HSE06-D3(BJ), rev-vdW-DF2 and RPBE are such single points on r²SCAN+rVV10's structures, and not those methods' own minima or saddles. RPBE has no dispersion term, so can put a state that dispersion binds, as it does a large adsorbed molecule, far too high. Short launches in RPBE start each run, seed its spins, and print the charges of r²SCAN+rVV10's orbitals, which they then hold still. Their energies and forces, of which VASP can warn, aren't used.", "search": "Paths were searched with the potential PET-MAD (PET-MAD-S 1.6, learned from r²SCAN without spin), with D3(BJ) added. From 18 choices of reacting atoms it relaxed 224 poses with the bonds half made, tried to climb from 32 of them to saddles, and drove the bonds from 20 other starts, and found 41 paths, repeats included. The choices were of these sorts: at an OH bonded to one Ta, with that group's own hydrogen; at an OH bonded to two Ta, with that group's own hydrogen; at an OH bonded to two Ta, with the proton of a neighbour, an OH bonded to one Ta; at an OH bonded to one Ta, with the proton of a neighbour, an OH bonded to two Ta; at an O atom bonded to two Ta, with the proton of a neighbour, an OH bonded to one Ta. A second learned potential made 191 further searches for saddles. 8 of the lowest paths were then tried in DFT. The record gives one that runs downhill from the gas if there is one, and otherwise the lowest, preferring those without side reactions. Each saddle has a negative curvature in DFT, and was followed down on both sides. A lower path, or another reaction altogether, may exist.", "zero_point_terms": "They are harmonic, from the vibrations of 13 atoms at and around the reacting bonds, with all the others held. Each is for r²SCAN+rVV10's own states, and needn't suit a method whose value is between others. DFT's are from central differences of 0.03 Å, which soften the turning of an X–H, so that a free H₂'s or HF's reads up to about 200i cm⁻¹. "}, "known_errors": ["This sort of step missed our check against measurements. Against 4 measured apparent activation energies, of silanes with silica's OH and of water with Al–CH₃, with zero-point terms added, r²SCAN+rVV10 was off by 0.27 eV on average (31% of their mean size), and too low in 2. On the same structures the error was 0.26 eV (30%) in HSE06-D3(BJ), 0.28 eV (33%) in rev-vdW-DF2, 0.48 eV (56%) in RPBE. Of 5 differences over 0.3 eV between those cases, r²SCAN+rVV10 had the right sign in 3, and was off by 0.45 eV (55%) on average. One reference was measured in supercritical CO₂, and one is our slope through two measured rates. No barrier of a metal precursor, or on a nitride, was checked. As a rough test of energies, one molecule's ligand exchanges in r²SCAN+rVV10 released this share of a whole cycle's measured heat, which includes the film's condensation: 72% for Al₂O₃. These checks, and any counts of repeated searches, are from calculations in our DFT code, another code. On our DFT code's structures for 81 cases, VASP's barriers and energies differed from that code's by a mean 0.016 eV in r²SCAN+rVV10 (1.4% of their mean size), by 0.009 eV or less in HSE06-D3(BJ) and RPBE (under 1%), and by 0.031 eV in rev-vdW-DF2 (3%). In the 38 quickest of 64 cases that were repeated whole, r²SCAN+rVV10's values differed by a median 0.013 eV (1%). But three of those searches ended with another path or site, and had values up to fourfold, or 1.5 eV, apart.", "In 97 random steps of this kind, searched with one potential, a second search with twice the tries found a path more than 0.1 eV lower, or one with no barrier, in 16, where barriers averaged 0.9 eV. Three slower ones hadn't ended, and neither search can find a mechanism that wasn't among its routes.", "In our DFT code, a finer k-mesh moved barriers and reaction energies by under 0.01 eV on average (under 1%), and by 0.17 eV at most.", "Energies are electronic ones, extrapolated to no smearing, with no zero-point, thermal or entropy terms and no spin–orbit coupling. They hold for this slab and coverage, and the slab's size wasn't varied for this case."], "doubts": ["Some of these results are doubtful; see the notes after them."], "reacting_bonds": {"site_and_mechanism": "at an OH bonded to one Ta, with that group's own hydrogen", "bonds_to_form": ["H95–N114", "Hf102–O94"], "bonds_to_break": ["O94–H95"], "bonds_free_to_break_or_stay": ["Hf102–N114"]}, "outcome": "One saddle was found on the path. The path's largest rise is from the path's end to the products apart.", "values": [{"quantity": "barrier", "definition": "The energy of the saddle less that of the surface before the step.", "eV": {"r²SCAN+rVV10": 0.08, "HSE06-D3(BJ)": 0.1, "rev-vdW-DF2": 0.05, "RPBE": 0.04}, "agreement": "The slab's 3 methods with dispersion span 0.05 eV.", "zero_point_term_to_add_eV": {"r²SCAN+rVV10": -0.07}}, {"quantity": "reverse barrier", "definition": "The energy of the saddle less that of the path's end.", "eV": {"r²SCAN+rVV10": 0.85, "HSE06-D3(BJ)": 0.8, "rev-vdW-DF2": 0.78, "RPBE": 0.98}, "agreement": "The slab's 3 methods with dispersion span 0.07 eV, or 8% of r²SCAN+rVV10's value.", "zero_point_term_to_add_eV": {"r²SCAN+rVV10": -0.16}}, {"quantity": "largest rise", "definition": "Each method's own largest rise from one state to a later one, between the reactants and the products, among the states that it calculated. In r²SCAN+rVV10 it's from the path's end to the products apart.", "eV": {"r²SCAN+rVV10": 1.1, "HSE06-D3(BJ)": 1.04, "rev-vdW-DF2": 0.98, "RPBE": 0.08}, "agreement": "The slab's 3 methods with dispersion span 0.12 eV, or 11% of r²SCAN+rVV10's value.", "zero_point_term_to_add_eV": {"r²SCAN+rVV10": -0.08}}, {"quantity": "reaction energy", "definition": "The energy of the products apart less that of the surface before the step. It's negative where the step releases energy. The surface after was relaxed from this path's end, and may not be in its lowest form.", "eV": {"r²SCAN+rVV10": 0.33, "HSE06-D3(BJ)": 0.35, "rev-vdW-DF2": 0.25, "RPBE": -0.87}, "agreement": "The slab's 3 methods with dispersion agree on the sign, and span 0.10 eV, or 30% of r²SCAN+rVV10's value. RPBE, without dispersion, has the opposite sign to r²SCAN+rVV10.", "zero_point_term_to_add_eV": {"r²SCAN+rVV10": 0.01}}, {"quantity": "reaction energy to the lowest product found", "definition": "The same equation's energy, to the lowest product of a separate search over sites and conformers, which a learned potential proposed and DFT relaxed. No path to that product was calculated. This case's series take this value. Its route or site, before it relaxed: at an OH bonded to two Ta, with that group's own hydrogen. In it O84 is bonded to Ta83, Ta77 and Hf102. It's the lower of the two in r²SCAN+rVV10, but in RPBE the product of the plain reaction energy lies lower.", "eV": {"r²SCAN+rVV10": -0.14, "HSE06-D3(BJ)": 0.04, "rev-vdW-DF2": -0.04, "RPBE": 0.17}, "agreement": "The slab's 3 methods with dispersion disagree on the sign, and span 0.18 eV, or 129% of r²SCAN+rVV10's value. RPBE, without dispersion, has the opposite sign to r²SCAN+rVV10."}, {"quantity": "reaction energy before anything leaves", "definition": "The energy of the path's end less that of the surface before the step.", "eV": {"r²SCAN+rVV10": -0.77, "HSE06-D3(BJ)": -0.69, "rev-vdW-DF2": -0.73, "RPBE": -0.94}, "agreement": "The slab's 3 methods with dispersion agree on the sign, and span 0.08 eV, or 10% of r²SCAN+rVV10's value. RPBE, without dispersion, has the same sign as r²SCAN+rVV10.", "zero_point_term_to_add_eV": {"r²SCAN+rVV10": 0.09}}, {"quantity": "desorption energy of what leaves", "definition": "The energy of the products apart less that of the path's end. It includes the surface's relaxation afterwards, and no barrier to it was searched for.", "eV": {"r²SCAN+rVV10": 1.1, "HSE06-D3(BJ)": 1.04, "rev-vdW-DF2": 0.98, "RPBE": 0.08}, "agreement": "The slab's 3 methods with dispersion agree on the sign, and span 0.12 eV, or 11% of r²SCAN+rVV10's value. RPBE, without dispersion, has the same sign as r²SCAN+rVV10.", "zero_point_term_to_add_eV": {"r²SCAN+rVV10": -0.08}}], "rate_constants": {"about": "log₁₀ of rates in s⁻¹ over one saddle at one site, by harmonic transition-state theory. Each takes its method's energies, and r²SCAN+rVV10's quantum vibrations of the atoms that the zero-point terms cover, with those under 50 cm⁻¹ raised to that. The spread is that of the methods with dispersion. It isn't the whole error, since tunnelling, other paths, anharmonic motion and the other atoms' entropy are left out. None is given where a barrier is too low for the theory, or from a molecule that the method binds by under 3kT. They haven't been checked against measurements, and aren't rates of growth or etching.", "tables": [{"of": "Backwards from the path's end over the saddle. The molecule can desorb instead, so this doesn't rank gases by how readily they react.", "rates": [{"celsius": 100, "log10_per_second": {"r²SCAN+rVV10": 3.0, "HSE06-D3(BJ)": 3.8, "rev-vdW-DF2": 4.0, "RPBE": null}, "spread_in_decades": 1.0}, {"celsius": 200, "log10_per_second": {"r²SCAN+rVV10": 5.0, "HSE06-D3(BJ)": 5.6, "rev-vdW-DF2": 5.8, "RPBE": null}, "spread_in_decades": 0.8}, {"celsius": 300, "log10_per_second": {"r²SCAN+rVV10": 6.3, "HSE06-D3(BJ)": 6.8, "rev-vdW-DF2": 6.9, "RPBE": null}, "spread_in_decades": 0.6}, {"celsius": 400, "log10_per_second": {"r²SCAN+rVV10": 7.3, "HSE06-D3(BJ)": 7.7, "rev-vdW-DF2": 7.8, "RPBE": null}, "spread_in_decades": 0.5}]}]}, "notes": ["HSE06-D3(BJ)'s exact exchange is on VASP's coarser grid (PRECFOCK = Fast). "], "states": {"about": "All of these are r²SCAN+rVV10's, unless a key names another method. An atom's number is its place in the cell, and a bonded neighbour is any atom within about 1.3 times the sum of the covalent radii, which at a saddle can be a mere contact. Energies count from the surface before the step, with any arriving gas far away. An imaginary wavenumber is from DFT's curvature along a direction that the optimiser's model gave, so its size is roughly a lower limit. A slab's gap and edges are those of the whole thin slab at its k-points, surface states and underside included, so they aren't the material's own. Where a molecule has no bound empty level, its LUMO is a state of its box. The dipole is the whole cell's, and is positive where its positive end is on top. Bader's charges are from VASP's smooth valence density, in basins that critic2 found, and in tests lay up to 0.23 e from those of our DFT code (about 6% of Si's, and 10% of H's). Bader's charges are left out where their basins were doubtful, and on a slab with covalent bonds between like atoms, where their signs can mislead. Hirshfeld's are on another scale, and are usually several times smaller. ", "in_order": [{"state": "the surface before the step", "is": "a minimum", "energy_eV": 0.0, "lengths_Å": {"H95–N114": 1.71, "Hf102–O94": 3.46, "O94–H95": 1.01, "Hf102–N114": 2.09}, "bonded_neighbours_Å": {"O94": "H95 1.01, Ta77 1.90", "H95": "O94 1.01", "Hf102": "N123 2.01, N114 2.09, O79 2.03, C107 2.48, C106 2.48, C103 2.49, C105 2.50, C104 2.51, C124 2.79", "N114": "C113 1.46, C115 1.46, Hf102 2.09"}, "hirshfeld_charges_e": {"O94": -0.36, "H95": 0.08, "N114": -0.23}, "gap_eV": {"r²SCAN+rVV10": 2.78, "HSE06-D3(BJ)": 3.66}, "band_edges_from_the_vacuum_eV": {"r²SCAN+rVV10": {"highest_filled": -5.38, "lowest_empty": -2.6}, "HSE06-D3(BJ)": {"highest_filled": -5.97, "lowest_empty": -2.32}}, "dipole_e_Å": 0.58}, {"state": "the path's start", "is": "a minimum", "energy_eV": 0.0, "lengths_Å": {"H95–N114": 1.71, "Hf102–O94": 3.47, "O94–H95": 1.01, "Hf102–N114": 2.09}}, {"state": "the saddle", "is": "a saddle", "energy_eV": 0.08, "lengths_Å": {"H95–N114": 1.3, "Hf102–O94": 3.39, "O94–H95": 1.19, "Hf102–N114": 2.17}, "angles_deg": {"O94–H95–N114": 170, "Hf102–N114–H95": 95, "H95–O94–Hf102": 42, "N114–Hf102–O94": 47}, "imaginary_wavenumber_per_cm": 658, "bonded_neighbours_Å": {"O94": "H95 1.19, Ta77 1.85", "H95": "O94 1.19, N114 1.30", "Hf102": "O79 1.99, N123 2.01, N114 2.17, C107 2.46, C106 2.47, C103 2.48, C105 2.51, C104 2.51, C124 2.78", "N114": "H95 1.30, C113 1.47, C115 1.47, Hf102 2.17"}, "hirshfeld_charges_e": {"O94": -0.39, "H95": 0.06, "N114": -0.18}, "gap_eV": {"r²SCAN+rVV10": 3.06, "HSE06-D3(BJ)": 3.95}, "dipole_e_Å": 0.8}, {"state": "the path's end", "is": "a minimum", "energy_eV": -0.77, "lengths_Å": {"H95–N114": 1.02, "Hf102–O94": 2.03, "O94–H95": 2.32, "Hf102–N114": 2.4}, "bonded_neighbours_Å": {"O94": "Ta77 1.93, Hf102 2.03", "H95": "N114 1.02", "Hf102": "O94 2.03, O79 2.05, N123 2.04, N114 2.40, C103 2.49, C107 2.51, C104 2.52, C106 2.56, C105 2.57", "N114": "H95 1.02, C113 1.47, C115 1.47, Hf102 2.40"}, "bader_charges_e": {"O94": -1.21, "H95": 0.46, "Hf102": 2.4, "N114": -1.2}, "hirshfeld_charges_e": {"O94": -0.47, "H95": 0.12, "N114": -0.12}, "gap_eV": {"r²SCAN+rVV10": 2.92, "HSE06-D3(BJ)": 3.79}, "dipole_e_Å": 1.19}, {"state": "the surface after the step", "is": "a minimum", "lengths_Å": {"Hf102–O94": 1.94}, "bonded_neighbours_Å": {"O94": "Hf102 1.94, Ta77 1.95", "Hf102": "O94 1.94, O79 1.97, N123 2.06, C104 2.49, C103 2.50, C105 2.52, C107 2.52, C106 2.53"}, "hirshfeld_charges_e": {"O94": -0.45}, "gap_eV": {"r²SCAN+rVV10": 2.99, "HSE06-D3(BJ)": 3.89}, "band_edges_from_the_vacuum_eV": {"r²SCAN+rVV10": {"highest_filled": -5.54, "lowest_empty": -2.55}, "HSE06-D3(BJ)": {"highest_filled": -6.12, "lowest_empty": -2.22}}, "dipole_e_Å": 0.62}, {"state": "the leaving gas", "is": "a molecule of C₂H₇N", "lengths_Å": {"H95–N114": 1.01}, "bonded_neighbours_Å": {"H95": "N114 1.01", "N114": "H95 1.01, C115 1.45, C113 1.45"}, "bader_charges_e": {"H95": 0.4, "N114": -1.14}, "hirshfeld_charges_e": {"H95": 0.1, "N114": -0.17}, "homo_lumo_gap_eV": {"r²SCAN+rVV10": 5.13, "HSE06-D3(BJ)": 5.61}}]}, "structures": {"about": "Positions in Å of the reacting groups and the atoms that hold them, with the vacuum along +z. The slab is periodic in its plane, so two bonded atoms may be printed a cell apart. The minima and saddles are r²SCAN+rVV10's.", "the path's start": "Ta77 6.51 0.29 16.09; O94 6.42 0.04 17.97; H95 7.21 -0.12 18.58; Hf102 9.79 -0.79 17.74; C113 8.59 -0.90 20.63; N114 8.71 -0.11 19.40; C115 8.59 1.31 19.72; H116 8.72 -1.97 20.42; H117 9.35 -0.61 21.36; H118 7.61 -0.76 21.10; H119 9.42 1.66 20.35; H120 8.56 1.91 18.81; H121 7.65 1.51 20.26", "the saddle": "Ta77 6.50 0.28 16.15; O94 6.46 0.01 17.97; H95 7.39 -0.10 18.71; Hf102 9.74 -0.77 17.75; C113 8.40 -0.85 20.60; N114 8.50 -0.04 19.38; C115 8.50 1.38 19.73; H116 8.39 -1.92 20.36; H117 9.24 -0.66 21.27; H118 7.47 -0.61 21.14; H119 9.40 1.66 20.30; H120 8.45 2.00 18.83; H121 7.62 1.62 20.33", "the path's end": "Ta77 6.58 0.28 16.02; O94 6.93 0.01 17.90; H95 7.02 -0.93 20.02; Hf102 8.84 -0.63 18.10; C113 8.49 -1.36 21.37; N114 7.91 -0.53 20.31; C115 7.60 0.84 20.77; H116 8.64 -2.37 20.99; H117 9.46 -0.95 21.66; H118 7.84 -1.38 22.26; H119 8.53 1.34 21.07; H120 7.13 1.39 19.96; H121 6.93 0.82 21.64"}, "notes_on_the_results": {"doubts": ["The prepared surface is metastable. In r²SCAN+rVV10 the step before also gave a product 0.59 eV lower, in which a further proton or ligand had moved.", "Another proposed path, which might be lower, came to nothing in DFT. A fragment took another site first."]}, "run_times": ["search for the lowest product with the learned potential PET-MAD and D3(BJ), 2 runs (130 to 140 atoms): 669 to 814 s each on 16 vCPUs (AMD EPYC, Intel Xeon).", "first guesses at the step's saddles with the learned potential PET-MAD and D3(BJ), 2 runs (130 to 140 atoms): 834 to 927 s each on 16 vCPUs (AMD EPYC).", "relaxations with a learned potential, and not DFT, 2 runs (120 to 130 atoms): 17 to 53 s each on one shared H100.", "checks of the proposed structures with the learned potential PET-MAD and D3(BJ), 3 runs (130 to 140 atoms): 72 to 347 s each on 8 vCPUs (AMD EPYC).", "r²SCAN+rVV10 relaxation in VASP, with the learned potential PET-MAD choosing the steps, 11 runs (102 to 130 atoms): 538 to 4,772 s each on 32 vCPUs (AMD EPYC, Intel Xeon).", "r²SCAN+rVV10 single point in VASP, after a rough start in RPBE, 14 runs (102 to 130 atoms): 281 to 682 s each on 32 vCPUs (AMD EPYC, Intel Xeon).", "r²SCAN+rVV10 relaxation of a molecule in VASP, with the learned potential PET-MAD choosing the steps, 3 runs (10 to 38 atoms): 151 to 2,849 s each on 8 vCPUs (AMD EPYC, Intel Xeon).", "r²SCAN+rVV10 single point of a molecule in VASP, after a rough start in RPBE, 3 runs (10 to 38 atoms): 143 to 1,393 s each on 8 vCPUs (AMD EPYC).", "search for the step's paths with the learned potential PET-MAD and D3(BJ) (130 atoms): 5,474 s on 16 vCPUs (AMD EPYC).", "searches for saddles and their ends with a learned potential, and not DFT, 3 runs (130 atoms): 24 to 263 s each on one shared H100.", "turning groups about their bonds, with no energies: 4 s on 4 vCPUs (AMD EPYC).", "r²SCAN+rVV10 search for saddles and their ends in VASP, with the learned potential PET-MAD choosing the steps (130 atoms): 32,530 s on 32 vCPUs (AMD EPYC).", "rev-vdW-DF2 single point in VASP, after a rough start in RPBE, 5 runs (120 to 130 atoms): 388 to 596 s each on 16 vCPUs (AMD EPYC, Intel Xeon).", "RPBE single point in VASP, after a rough start in RPBE, 5 runs (120 to 130 atoms): 310 to 414 s each on 16 vCPUs (Intel Xeon).", "HSE06-D3(BJ) single point in VASP, after a rough start in RPBE, 5 runs (120 to 130 atoms): 1,084 to 2,060 s each on 32 vCPUs (AMD EPYC).", "rev-vdW-DF2 single point of a molecule in VASP, after a rough start in RPBE (10 atoms): 65 s on 8 vCPUs (AMD EPYC).", "RPBE single point of a molecule in VASP, after a rough start in RPBE (10 atoms): 23 s on 8 vCPUs (AMD EPYC).", "HSE06-D3(BJ) single point of a molecule in VASP, after a rough start in RPBE (10 atoms): 37 s on 8 vCPUs (AMD EPYC).", "r²SCAN+rVV10 force constants by finite differences in VASP, 4 runs (120 to 130 atoms): 2,546 to 10,620 s each on 32 vCPUs (AMD EPYC).", "r²SCAN+rVV10 force constants by finite differences in VASP (10 atoms): 1,671 s on 8 vCPUs (AMD EPYC)."]}